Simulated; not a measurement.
{"formula": "Ta2PdS6", "space_group": "C2/m", "property": "Seebeck coefficient against doping and temperature", "of": {"carriers": "electrons"}, "method": {"name": "Boltzmann equation at a constant relaxation time, on r²SCAN's bands with spin–orbit coupling and without rVV10", "program": "The DFT code and BoltzTraP2 26.3.1", "known_error": "In our tests on six undoped semimetals at 300 K, it had the wrong sign in four, and missed the measured coefficients by 9 to 177 μV/K. In later tests with the DFT code on ScAs and WSi₂, whose bands overlap by over 1 eV, it had the right signs, and missed their small coefficients by up to 7 μV/K. In our tests on 18 doped crystals with gaps under 1 eV in r²SCAN, it missed 76 measured coefficients by 24 μV/K in the median, and nine in ten by under 100. Our checks add no k-points between the lines that a note describes, so a value can occasionally be off by several times what they show, above all where many bands cross near an edge, as in a supercell."}, "notes": ["Each mass is that of one parabolic band with as many electrons and the same conductivity or Seebeck coefficient. Those are of the electrons alone, and count the undoped crystal's own among them.", "While one sign of carrier conducts, the coefficient depends on how the relaxation time changes with energy, and not on its length. The second set of values has scattering in proportion to the density of states, which in doped crystals missed measurements by more, nearly always falling short, and sometimes had the wrong sign. Among undoped semimetals it had the measured sign in CoSi, NbP, NbAs, TaAs and ScAs, but on r²SCAN's bands not in Fe₂VAl.", "Doping only moves the Fermi level in the static crystal's bands, which is crude at 10²¹ per cm³. Phonon drag and polarons are left out, and whether the crystal can be so doped or so heated isn't calculated."], "caution": "Some of these results are doubtful; see the notes after them.", "values": {"net_doping_per_cm3": [1e+18, 1e+19, 1e+20, 1e+21], "seebeck_coefficient_microvolt_per_K": {"300 K": [-22, -30, -84, -36], "600 K": [-9, -13, -48, -65], "900 K": [-7, -10, -31, -77]}, "seebeck_coefficient_with_scattering_by_density_of_states_microvolt_per_K": {"300 K": [58, 57, 35, -35], "600 K": [58, 57, 43, -46], "900 K": [53, 53, 45, -35]}, "seebeck_coefficient_by_axis_microvolt_per_K": {"best conducting": {"300 K": [-23, -31, -85, -35], "600 K": [-10, -14, -48, -64], "900 K": [-7, -9, -31, -76]}, "second": {"300 K": [-8, -16, -71, -41], "600 K": [9, 6, -30, -73], "900 K": [4, 2, -19, -83]}, "third": {"300 K": [-73, -79, -117, -51], "600 K": [-124, -126, -140, -76], "900 K": [-135, -136, -144, -95]}}, "conductivity_over_relaxation_time_1e18_per_ohm_m_s": {"300 K": [10, 10, 12, 52], "600 K": [18, 18, 19, 50], "900 K": [25, 25, 26, 49]}, "conductivity_over_relaxation_time_by_axis_1e18_per_ohm_m_s": {"best conducting": {"300 K": [26, 26, 32, 140], "600 K": [48, 48, 50, 130], "900 K": [67, 67, 68, 130]}, "second": {"300 K": [3.2, 3.2, 3.7, 15], "600 K": [5.9, 5.9, 5.9, 15], "900 K": [8.3, 8.2, 8.2, 15]}, "third": {"300 K": [0.44, 0.45, 0.6, 3.7], "600 K": [0.7, 0.71, 0.87, 3.5], "900 K": [0.95, 0.96, 1.1, 3.3]}}, "undoped_seebeck_coefficient_microvolt_per_K": {"300 K": -21, "600 K": -9, "900 K": -7}, "undoped_seebeck_coefficient_with_scattering_by_density_of_states_microvolt_per_K": {"300 K": 58, "600 K": 58, "900 K": 53}, "undoped_seebeck_coefficient_by_axis_microvolt_per_K": {"best conducting": {"300 K": -22, "600 K": -9, "900 K": -7}, "second": {"300 K": -7, "600 K": 10, "900 K": 4}, "third": {"300 K": -72, "600 K": -124, "900 K": -135}}, "undoped_conductivity_over_relaxation_time_1e18_per_ohm_m_s": {"300 K": 10, "600 K": 18, "900 K": 25}, "undoped_conductivity_over_relaxation_time_by_axis_1e18_per_ohm_m_s": {"best conducting": {"300 K": 26, "600 K": 48, "900 K": 67}, "second": {"300 K": 3.2, "600 K": 5.9, "900 K": 8.3}, "third": {"300 K": 0.44, "600 K": 0.7, "900 K": 0.95}}, "undoped_carriers_of_each_sign_per_cm3": {"300 K": 6e+19, "600 K": 1.2e+20, "900 K": 1.9e+20}, "fermi_level_above_the_conduction_band_bottom_eV": {"300 K": [-0.02, -0.02, 0.01, 0.15], "600 K": [-0.04, -0.04, -0.02, 0.15], "900 K": [-0.06, -0.06, -0.03, 0.14]}, "conductivity_mass_in_electron_masses": {"300 K": [0.44, 0.44, 0.45, 0.54], "600 K": [0.49, 0.49, 0.49, 0.57], "900 K": [0.54, 0.54, 0.54, 0.61]}, "seebeck_mass_in_electron_masses": {"300 K": [2.4, 2.4, 2.3, 1.2], "600 K": [1.8, 1.8, 1.7, 1.2], "900 K": [1.5, 1.5, 1.4, 1.1]}, "highest_power_factor_over_relaxation_time_1e10_W_per_m_K2_s": {"300 K": 18, "600 K": 26, "900 K": 29}, "doping_at_that_power_factor_per_cm3": {"300 K": 3e+20, "600 K": 6e+20, "900 K": 9e+20}, "seebeck_coefficient_at_that_power_factor_microvolt_per_K": {"300 K": -90, "600 K": -85, "900 K": -80}, "overlap_of_these_bands_eV": 0.05}, "structure": {"cell": {"a": 11.893, "b": 3.278, "c": 9.992, "beta": 115.71}, "sites": [["Pd", "2a", 0, 0, 0], ["Ta", "4i", 0.3151, 0, 0.7059], ["S", "4i", 0.0128, 0, 0.241], ["S", "4i", 0.2172, 0, 0.1277], ["S", "4i", 0.3397, 0, 0.4592]], "relaxed_in": "r²SCAN+rVV10", "starting_structure": "a measured one from the Crystallography Open Database"}, "ground_state": {"method": "r²SCAN+rVV10", "program": "dft", "energy_above_hull_meV_per_atom": 0, "magnetic_order": "none"}, "notes_on_the_results": {"notes": ["The undoped crystal's own electrons and holes change the coefficient by 10 μV/K or more up to 10²⁰ per cm³ at 300 K, up to 10²⁰ at 600 K and up to 10²¹ at 900 K, and the second set's often at heavier doping and lower temperature too. Those values hang on the overlap, and on giving electrons and holes the same relaxation time. r²SCAN can close a real gap. HSE06 gives these bands a gap of 0.32 eV.", "The bands have an overlap of 0.05 eV, against a gap or overlap of under 0.05 eV without spin–orbit coupling. A narrow gap or an overlap can change much with the method, and these results with it.", "Within 0.3 eV of their bottom, the conduction bands have minima at the zone-boundary point k = (0.5, 0.5, 0) (one valley) and at a point near k = (0.58, 0, −0.19) (2 valleys, 0.02 eV higher). Here k is in the reciprocal axes of the conventional cell. Valleys with a barrier of under 15 meV between them count as one. Where two bands cross, the interpolation can make the crossing look like a valley.", "The sums count the calculated bands' states within 1.2 eV of the band edges, with BoltzTraP2's limit on the Fermi function's argument (fd._FD_XMAX) set to 60. For the second set, our script finds the mean squared velocity at each energy in bins of 0.005 meV, on up to eight randomly shifted k-meshes.", "BoltzTraP2 interpolated the bands from 1,739 k-points that symmetry leaves distinct, and misses further points near the edges by about 1 meV. The crystal's lattice planes lie up to 9.0 Å apart, so each k-point near a band edge was put on a line of 12 across the zone, at right angles to those planes. As a check, the sums were repeated with lines of half as many, and with a Fourier series that is smoother from one line to the next, and on a coarser mesh of the interpolated bands, each time with other random shifts. That changes the given tables of Seebeck coefficients and conductivities by 1% or less, with a coefficient's size taken as at least 86 μV/K and at most 500.", "If the real crystal has a gap, even HSE06 may leave it too narrow or closed, since the structure was relaxed without one, which can move the bonds that set it.", "The undoped values hang on the overlap, and the coefficient above all on the assumption that electrons and holes have the same relaxation time. At 300, 600 and 900 K the two sets disagree even in its sign, so the bands alone don't settle it.", "The values without an axis are for grains of all orientations side by side. In so low a symmetry the axes are the conductivity's principal ones, which are found anew at each doping and temperature. It can conduct under 5% as well along the third as it does at best, so the coefficient there is of little use, and a few carriers of the other sign can set it.", "The highest power factor is sought among the dopings of 10¹⁷ to 10²¹ per cm³ that give the coefficient the carriers' own sign, and leave the Fermi level within 0.5 eV of the overlap. At 300, 600 and 900 K its coefficient is under 100 μV/K in size, so the carriers' own conduction of heat would leave a poor thermoelectric.", "The remaining notes are on the crystal's structure and ground state.", "The ground state's bands, in r²SCAN+rVV10, touch or overlap only slightly, and that functional can close a real gap."]}, "run_times": {"this_property": ["r²SCAN single point (9 atoms, 54 k-points): 6 s on 4 vCPUs (AMD EPYC).", "r²SCAN single point (9 atoms, 525 k-points): 9 s on 16 vCPUs (AMD EPYC).", "r²SCAN single point with band energies, 3 runs (9 atoms, 288 k-points): from 7 s (bands at 63 k-points) to 29 s (bands at 1,215 k-points) on 16 vCPUs, summing to 50 s.", "r²SCAN single point with band energies (9 atoms, 288 k-points, bands at 25 k-points): 15 s on 4 vCPUs (AMD EPYC).", "r²SCAN+SOC single point with band energies, 9 runs (9 atoms, 400 k-points): from 24 s (bands at 64 k-points) to 1.8 min (bands at 232 k-points) on 16 vCPUs, summing to 9.9 min.", "BoltzTraP2, band interpolation and Boltzmann transport, 3 runs (9 atoms, 6 bands): from 1.8 min (1,262 irreducible k-points) to 2.6 min (1,739 irreducible k-points) on 16 vCPUs, summing to 6.2 min.", "BoltzTraP2, band interpolation and Boltzmann transport (9 atoms, 6 bands, 1,739 irreducible k-points): 52 s on 4 vCPUs (Intel Xeon).", "BoltzTraP2, band interpolation and search for valleys (9 atoms, 6 bands, 581 irreducible k-points): 20 s on 4 vCPUs (AMD EPYC).", "Together these used 4.7 vCPU-hours."]}}